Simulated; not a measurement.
{"film": "amorphous Ga–Zn oxide (Ga:Zn = 1:1)", "defect": "one added H", "series": "Added H atoms in amorphous Ga–Zn oxide (Ga:Zn = 1:1), from site to site", "method": "Plane-wave PAW DFT in our DFT code, at the one k-point (¼, ¼, ¼) and at the film's own fixed lattice. r²SCAN found the structures, with the middle of a smooth cutoff at 330 eV in the searches and then at 540 eV. HSE06, DD-PBE0 and HISS are single points at those structures, at 510 eV. DD-PBE0 has 1/ε∞ = 0.306 of exact exchange, by the film's calculated ε∞, and HISS is a double range-separated hybrid. An even number of electrons was relaxed without spin, and then tested for a lower magnetic state in r²SCAN, but in the hybrids only at saddles with a narrow gap. \"HSE06, relaxed\" is no single point, but has each structure converged again in HSE06. At each charge DFT relaxed starting structures about the site, and for a full shell that stayed there a learned potential proposed more. The lowest form at the site was taken, which needn't be the lowest in the cell. Where hops were searched, it then settled, step by step, into any lower minimum that it reaches with its electrons kept, either over less than 0.2 eV or, if that minimum is no hop away, by a way no higher than its lowest hop. Values are for the settled form unless they say otherwise. H was searched throughout one sphere, of radius 3.5 Å about an O, so its forms lie at different places. At +1 it's a hydroxyl. At −1 it was searched as H⁻ on metal, and separately as a hydroxyl beside two electrons that metals trap within 4.2 Å of the H, and a level takes the lower of those in each method unless it says otherwise. That second search mostly began by drawing two metals together as the O between them made way. It had no learned potential, hops or settling, so how fast its form arises is unknown, and charge 0 wasn't started from it. A formation energy has the Fermi level at the conduction edge, counts O from ½O₂ and H from ½H₂ at rest, and has Kumagai and Oba's correction for a charge's images. A level (q/q′) is the Fermi level at which those charges tie. Levels are counted from the same method's conduction edge in the perfect cell, with its atoms at rest, so a negative one is in the gap and a positive one in the band. That edge is at Γ, from a 2×2×2 mesh. Electrons that spread over more than a quarter of the atoms are the band's, and give no value. Atoms' shares and charges, lengths and harmonic wavenumbers are r²SCAN's. A free energy adds the ideal gas and three modes for each atom that comes or goes, and no other change in the film's vibrations or edges. To see whether the glass itself had relaxed, each full shell's form was undone, with any missing O put back in the best of up to 25 holes. A form one hop away wasn't, and may include such a gain. It's the end of one of the lowest few hops, and others may end lower. In, Ga and Zn count as bonded to O within 2.65, 2.35 and 2.5 Å, and to H within 2.45, 2.2 and 2.25. A bond to O is broken or made if it passes that by 0.15 Å on both sides. Coordinates are in Å from the O, the vacant site, the H or the middle of two H.", "film's_making": "The film is modelled by 8 cubic, periodic and stoichiometric cells of 162 atoms, with no surface and no hydrogen of their own. A learned potential cooled each from a melt, at 10 K/ps from 1,900 to 700 K, at no pressure. r²SCAN relaxed the cells to zero pressure, though a cube keeps a shear stress of about 1 GPa, and aged them: it put a vacancy (neutral, and +2) or a proton at each O, or a hydride beside each metal atom, relaxed, undid that and relaxed again, and kept any form that was over 0.04 eV lower with no O–O or metal–metal bond. A wider search can still find lower ones. A sputtered or ALD film isn't made so, and its structure may differ.", "known_errors": "At 34 sites r²SCAN's search was repeated with twice the effort and another seed. Of their 60 forms, 49 kept their energy within 0.05 eV. Seven came out lower, by up to 0.4 eV (about 30% of r²SCAN's gap), and four higher, by up to 0.75. Forms in five compositions were relaxed again in cells eight times as large, in r²SCAN at the lower cutoff and with no new search. Some bare vacancies then gave their electrons to the band, and fell by 0.4 to 1.5 eV (30% of r²SCAN's gap or more), so the small cell can hold forms that a film wouldn't. They were all three neutral ones whose filled level lay within 0.3 eV of the conduction edge, three of 13 from there to 0.7, and seven of nine at +1 within 0.6, but none of 13 deeper forms. With electrons kept at the defect, 39 levels moved by 0.05 eV (root mean square; 4% of that gap), and 81 formation energies by 0.06, but 20 others, in which more than five atoms move over 0.5 Å, by 0.18 (15%). At the same structures, 16 r²SCAN levels differed in VASP by 0.04 eV, and 40 formation energies by 0.07 (root mean squares; 3 and 5% of the gap). From each method's conduction edge, 29 levels lay on average 0.57 eV higher in r²SCAN than in the RPA with G₀W₀'s edge, and 0.40 higher in HSE06 (19 and 14% of G₀W₀'s gap). DD-PBE0's and HISS's differed from the RPA's by 2 and 5% of it (root mean squares), though their gaps are 17% wider. Those tests were made before the hydroxyl was searched at −1. With about twice the starts its energy stayed within 0.05 eV at 17 of 24 sites, fell at six, by up to 0.3 eV (about 25% of r²SCAN's gap), and rose at one, by 0.4. A site then also starts from the whole cell's other minima, which lowered about one in eight, by a median of 0.3 eV and up to 1.2. Others may be missed by as much. In cells eight times as large, 20 forms with two electrons trapped beside one H were relaxed again too. Five of the nine whose filled level lay over r²SCAN's conduction edge or within 0.3 eV of it gave them to the band, but none of 11 deeper ones. With their electrons kept, their levels moved by 0.05 eV (root mean square; 3% of r²SCAN's gap). With the hydroxyl, 13 r²SCAN levels differed in VASP by 0.02 eV (2% of the gap), and 11 lay on average 0.57 eV over the RPA's, HSE06's 0.36 over, DD-PBE0's 0.04 under and HISS's 0.06 over (19, 12, 1 and 2% of G₀W₀'s gap). The correction for images puts its whole charge at the H, which by a model of two point charges lowers its level by about 0.02 eV.", "lab_check": "We found no measured thermodynamic level or formation energy of this defect in an amorphous film, so those and their trends with composition are unchecked. r²SCAN and HSE06 make H a shallow donor in crystalline ZnO, In₂O₃ and β-Ga₂O₃, as H or muonium is observed to be, while DD-PBE0 and HISS put its (+1/−1) level 0.3 eV under β-Ga₂O₃'s conduction edge. In dense amorphous InGaZnO₄ each method makes the lowest H⁺ stabler than the lowest H⁻ up to the conduction edge, in all eight cells, and in HSE06 no neutral atom was stable at any of 58 sites, as measured carriers and muons imply. A hydroxyl beside two trapped electrons, which was searched after that check, is stabler than the cell's lowest H⁺ at the edge in one of them in DD-PBE0 and HISS, and in none in r²SCAN or HSE06. With no bar set, H⁻'s filled level there (at the 50 or so sites where it stood out from the valence band) was on average 27% shallower in HSE06 than a measured state that grows with H but may be OH's, and 3 to 6% deeper in HISS and DD-PBE0. Five of hydrogen's harmonic wavenumbers in crystalline ZnO and In₂O₃ were 5.3% from measured ones in r²SCAN (root mean square, with the stretches' anharmonicity taken out), which just misses our bar of 5%. HSE06's gap of amorphous InGaZnO₄ is 21% under measured ones, and DD-PBE0's and HISS's are 8 to 9% over.", "cell": {"atoms": "Ga36 Zn36 O90", "side_Å": 12.66, "film's_density_g/cm³": 5.17}, "site": "cell 6, site 87, an O that was chosen at random, apart from its cell's others", "cell's_gap_eV": {"r²SCAN": 1.76, "HSE06": 2.97, "DD-PBE0": 4.23, "HISS": 3.91, "HSE06, relaxed": 2.98}, "calculated_static_permittivity_in_the_correction": 10.8, "charges": [{"charge": "+1", "starting_structures": "56, of which 10 went to another place or bonding", "hydrogen_is": "a hydroxyl", "hydrogen": [{"nearest_O_Å": 1.013, "next_O_Å": 1.57, "between_those_O_Å": 2.58, "nearest_O's_metals": "Ga at 1.83 Å (4 O), Ga at 1.92 Å (5 O)", "Bader_charge_e": 0.64}], "from_the_chosen_site_Å": 2.71, "film's_change": {"furthest_move": "O by 0.97 Å", "move_over_0.5_Å": "3 O and 1 Ga", "bonds_broken": "1 Ga–O and 2 Zn–O", "bonds_made": "1 Ga–O and 1 Zn–O"}, "atoms_within_3.5_Å_xyz": "H 0.00 0.00 0.00; O -0.75 -0.10 -0.67; O 1.22 0.24 0.97; Zn 1.90 1.51 -0.37; Ga -2.21 -1.07 -0.15; Ga -0.24 0.51 -2.43; Ga 1.92 -1.46 0.91; O 1.52 0.80 -2.12; Zn 0.30 1.30 2.46; O -2.15 -1.70 1.54; O 2.19 -2.12 -0.84; O 0.72 -2.79 1.41; O 0.78 3.22 -0.27; O -0.15 -1.77 -2.82; O -1.34 2.10 -2.26; O -1.47 2.24 2.20", "H's_wavenumbers_cm⁻¹": [2736, 1294, 893], "formation_energy_eV": {"r²SCAN": -0.38, "HSE06": -0.1, "DD-PBE0": 0.44, "HISS": 0.33, "HSE06, relaxed": -0.09}, "of_which_the_images'_correction_in_r²SCAN_eV": 0.08}, {"charge": "0", "searched_without": "any start from the hydroxyl beside trapped electrons, which with one electron may be a form too, and the lowest", "starting_structures": "2, of which 1 gave electrons to the conduction band", "hydrogen_is": "H on metal", "hydrogen": [{"nearest_O_Å": 2.242, "its_metals": "Zn at 1.67 Å (3 O), Zn at 1.90 Å (4 O)", "Bader_charge_e": -0.17}], "from_the_chosen_site_Å": 2.6, "film's_change": {"furthest_move": "O by 1.13 Å", "move_over_0.5_Å": "2 O and 1 Zn", "bonds_broken": "1 Zn–O", "bonds_made": "2 Zn–O"}, "formation_energy_eV": {"r²SCAN": 2.45, "HSE06": 2.91, "DD-PBE0": 3.03, "HISS": 3.2}}, {"charge": "−1", "searched_as": "H⁻ on metal", "starting_structures": "45, of which 9 went to another place or bonding", "hydrogen_is": "H on metal", "hydrogen": [{"nearest_O_Å": 2.579, "its_metals": "Zn at 1.57 Å (3 O), Zn at 1.99 Å (4 O)", "Bader_charge_e": -0.38}], "from_the_chosen_site_Å": 2.61, "film's_change": {"furthest_move": "O by 1.33 Å", "move_over_0.5_Å": "2 O and 1 Zn", "bonds_broken": "2 Zn–O", "bonds_made": "2 Zn–O"}, "atoms_within_3.5_Å_xyz": "H 0.00 0.00 0.00; Zn -0.73 1.31 0.46; Zn -1.14 -1.15 1.16; O 0.34 -0.74 2.45; O -1.62 -1.95 -0.58; O 2.49 0.86 -0.77; O -2.52 0.47 1.17; O -0.83 2.53 -1.11; Zn -0.84 1.28 -2.79; Ga 2.15 -0.80 2.26; O -0.94 2.56 1.96; O 1.18 -2.93 -1.15; O 0.74 0.23 -3.39", "H's_wavenumbers_cm⁻¹": [1699, 768, 608], "highest_filled_Kohn–Sham_level_with_over_8%_on_H,_where_near_or_over_the_valence_edge_eV": {"r²SCAN": -1.2, "HSE06": -2.23, "DD-PBE0": -3.44, "HISS": -3.01, "HSE06, relaxed": -2.25}, "formation_energy_eV": {"r²SCAN": 1.12, "HSE06": 0.99, "DD-PBE0": 0.5, "HISS": 0.73, "HSE06, relaxed": 0.98}, "of_which_the_images'_correction_in_r²SCAN_eV": 0.12, "to_add_for_a_free_energy_eV": {"for its H, against 0.05 bar of H₂": {"100 °C": 0.3}}}, {"charge": "−1", "searched_as": "a hydroxyl beside two trapped electrons", "starting_structures": "88, of which 23 went to another place or bonding, 10 gave electrons to the conduction band and 5 trapped their charge elsewhere in the film", "hydrogen_is": "a hydroxyl", "hydrogen": [{"nearest_O_Å": 0.985, "next_O_Å": 1.78, "between_those_O_Å": 2.73, "nearest_O's_metals": "Ga at 1.88 Å (4 O), Zn at 1.99 Å (4 O)", "Bader_charge_e": 0.61}], "trapped_electrons": {"of_the_highest_filled_level": "Ga with 3 O has 24% (and gains 0.74 e), Zn with 2 O has 21% (and gains 0.46 e)", "closest_of_those_metals": "Ga–Zn at 2.41 Å, against 3.19 in the perfect film"}, "from_the_chosen_site_Å": 3.05, "film's_change": {"furthest_move": "O by 1.89 Å", "move_over_0.5_Å": "2 O, 1 Ga and 1 Zn", "bonds_broken": "2 Ga–O and 2 Zn–O", "bonds_made": "1 Ga–O and 1 Zn–O"}, "atoms_within_3.5_Å_xyz": "H 0.00 0.00 0.00; O -0.27 -0.78 0.54; O 0.81 1.50 -0.50; Zn 0.17 -0.19 2.39; Ga -1.53 -1.97 -0.19; Ga -0.66 2.09 -1.40; Zn 2.42 -0.82 -0.52; O -1.17 0.64 -2.51; O -0.87 -2.06 -1.88; Ga 0.06 -0.73 -2.83; O -2.10 2.03 -0.26; O -1.53 0.87 2.46; Zn 1.16 2.54 1.26; O 1.79 -0.89 -2.39; O 1.64 1.15 2.62; Ga -1.92 2.44 1.53; O -3.22 -1.26 -0.37", "H's_wavenumbers_cm⁻¹": [3300, 1104, 776], "trapped_electrons'_Kohn–Sham_level_eV": {"r²SCAN": -1.14, "HSE06": -1.92, "DD-PBE0": -3.04, "HISS": -2.55, "HSE06, relaxed": -1.89}, "formation_energy_eV": {"r²SCAN": 0.66, "HSE06": 0.47, "DD-PBE0": 0.0, "HISS": 0.24, "HSE06, relaxed": 0.45}, "of_which_the_images'_correction_in_r²SCAN_eV": 0.09, "to_add_for_a_free_energy_eV": {"for its H, against 0.05 bar of H₂": {"100 °C": 0.44}}, "relaxed_at_+1,_in_r²SCAN_at_the_lower_cutoff": {"over_the_form_given_at_+1_eV": 2.2, "film's_furthest_atom_from_its_first_place_Å": 1.89}}], "level_(+1/−1)_from_the_conduction_edge_eV": {"r²SCAN": 0.52, "HSE06": 0.29, "DD-PBE0": -0.22, "HISS": -0.04, "HSE06, relaxed": 0.27}, "that_level_with_each_form_at_−1_eV": {"searched as H⁻ on metal": {"r²SCAN": 0.75, "HSE06": 0.55, "DD-PBE0": 0.03, "HISS": 0.2, "HSE06, relaxed": 0.53}, "searched as a hydroxyl beside two trapped electrons": {"r²SCAN": 0.52, "HSE06": 0.29, "DD-PBE0": -0.22, "HISS": -0.04, "HSE06, relaxed": 0.27}}, "stable_charge_at_the_conduction_edge,_before_any_hop": {"r²SCAN": "+1", "HSE06": "+1", "DD-PBE0": "−1", "HISS": "−1", "HSE06, relaxed": "+1"}, "those_methods_agree_on_it": false, "notes": ["At charge +1, the film doesn't go back once the defect is undone, but in r²SCAN stays 0.33 eV over where it began.", "At charge 0, in relaxed HSE06, the electrons lie in the conduction band, so there is no value.", "At charge 0, the program warns of gap_may_close in relaxed HSE06.", "At charge 0, relaxing in HSE06 led to another structure, with a move of 1.4 Å, so that has no value."], "note_on_the_runs": "A run of rough relaxations has up to four, with the time of all and the steps of the longest.", "run_times": ["rough r²SCAN relaxations of a search, in our DFT code, 58 runs (162 to 163 atoms): 56 to 1,577 s each on 4 vCPUs (AMD EPYC, Intel Xeon).", "relaxations with a learned potential, and not DFT, 2 runs (163 atoms): 5 s each on one shared H100.", "r²SCAN relaxation and single point, in our DFT code, 6 runs (162 to 163 atoms): 136 to 571 s each on 8 vCPUs (AMD EPYC, Intel Xeon).", "single points in HSE06, DD-PBE0, HISS, with the search for lower states, in our DFT code, 5 runs (162 to 163 atoms): 51 to 151 s each on one H100.", "HSE06 relaxation and single point, in our DFT code, 5 runs (162 to 163 atoms): 20 to 68 s each on one H100.", "r²SCAN force constants by finite differences, in our DFT code, 3 runs (163 atoms): 140 to 714 s each on 8 vCPUs (AMD EPYC, Intel Xeon).", "the molecule H₂ in each method, in our DFT code (2 atoms): 50 s on one H200.", "single points in r²SCAN, HSE06, DD-PBE0, HISS, with the search for lower states, in our DFT code (162 atoms): 131 s on one H100.", "single points in HSE06, with the search for lower states, in our DFT code (162 atoms): 38 s on one H100."]}